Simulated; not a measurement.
{"formula": "Ag", "space_group": "Fm-3m", "property": "sound speeds, the Debye temperature, and rough estimates of the thermal conductivity", "method": {"name": "Christoffel's equation for sound, starting from the crystal as relaxed in LAK", "program": "VASP 6.6.1", "run_in": "LAK", "by_quantity": ["Debye temperature, longitudinal speed of sound, transverse speed of sound: LAK, from the elastic constants"], "in_general": "The elastic constants, from strained cells in the ground state's own method, give the speeds and the Debye temperature. Cahill's model gives the conductivity of a glass, and Slack's formula a rough one for the crystal, with no scattering calculated and the anharmonicity guessed from Poisson's ratio. In our test on 51 measured crystals, with r²SCAN's elastic constants, Slack's was typically off by a factor of 2.6, either way. The ground state's own program gives the stresses. Our own scripts fit the elastic constants to them, and apply the published formulas."}, "values": {"longitudinal_sound_speed_of_a_polycrystal_in_km/s": 3.18, "shear_sound_speed_of_a_polycrystal_in_km/s": 1.49, "Debye_mean_of_the_sound_speeds_in_km/s": 1.65, "highest_sound_speed_in_any_direction_in_km/s": 3.4, "lowest_sound_speed_in_any_direction_in_km/s": 1.1, "acoustic_impedance_of_a_polycrystal_in_MRayl": 29.4, "Debye_temperature_from_the_elastic_constants_in_K": 183, "least_lattice_thermal_conductivity_at_300_K_by_Cahill's_model_in_W/(m_K)": 0.46, "lattice_thermal_conductivity_at_300_K_by_Slack's_formula_in_W/(m_K)": null}, "structure": {"cell": {"a": 4.261}, "sites": [["Ag", "4a", 0, 0, 0]], "relaxed_in": "LAK", "starting_structure": "a measured one from the Crystallography Open Database"}, "notes_on_the_results": {"notes": ["Sound, from the elastic constants by VASP's LAK: in a polycrystal 3.18 km/s lengthwise and 1.49 in shear, from a bulk modulus of 66.3 GPa, a shear modulus of 20.4 GPa and a density of 9.26 g/cm³. Its acoustic impedance is 29.4 MRayl.", "The three waves' speeds in km/s are 2.96, 1.82 and 1.82 along a. Over all directions they range from 1.10 to 3.40.", "Debye temperature: 183 K, from a mean speed of 1.65 km/s, which is over the single crystal's directions and weights the slowest waves most.", "Cahill's model gives 0.46 W/(m K) at 300 K for the conductivity that its lattice would have as a glass, which is roughly the least that it could have.", "In LAK it is a metal, whose electrons carry and scatter heat, so Slack's estimate is left out."]}, "run_times": {"this_calculation": ["The learned potential PET-OMat, finite-difference Hessian to precondition DFT's relaxation, 2 runs (1 atom): 1 s each on 4 vCPUs (AMD EPYC).", "VASP, LAK relaxation in a fixed cell for the elastic constants, 2 runs (1 atom, 27×27×27 k-mesh, 1 step): 2.7 to 3.0 min each on 16 vCPUs (Intel Xeon).", "Together these used 91 vCPU-minutes."]}}